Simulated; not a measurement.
{"formula": "HfAgSi", "space_group": "P-6m2", "property": "relaxed structure and formation energy", "method": {"name": "r²SCAN", "program": "dft", "known_error": "On alloys and other crystals with few anions or none in our tests, it missed measured formation enthalpies by 0.05 eV per atom and volumes by 1.5% on average. Its competing phases and elements may have used any of our builds. Put on one zero, their energies agreed within 0.13 meV per atom in nine of ten, but about one magnetic run in fifty ended in another state."}, "notes": ["The values with spin–orbit coupling rest on a further run, with no atom moved. All the others leave it out.", "The hull is built from a list of measured and predicted phases of these elements, in the same method. Most of those were relaxed by a learned potential and then loosely by DFT, which in a few left the potential's cell as it was.", "In our tests the cohesive energies of 22 transition metals missed by 0.4 eV per atom on average, and a compound carries its elements' errors in proportion.", "The states at the Fermi level are averaged over about 0.1 eV.", "The formation energy is relative to hcp Hf, fcc Ag and diamond Si.", "Our list of phases has no other structure of this formula, so none was compared."], "caution": "Some of these results are doubtful; see the notes after them.", "structure": {"cell": {"a": 4.332, "c": 3.144}, "sites": [["Hf", "1a", 0, 0, 0], ["Ag", "1d", "1/3", "2/3", 0.5], ["Si", "1f", "2/3", "1/3", 0.5]], "relaxed_in": "r²SCAN", "before_relaxation": {"source": "a guess, made by putting other elements into a known structure and scaling its cell", "space_group": "P-6m2", "cell": {"a": 3.958, "c": 3.869}, "sites": [["Hf", "1a", 0, 0, 0], ["Ag", "1d", "1/3", "2/3", 0.5], ["Si", "1f", "2/3", "1/3", 0.5]]}}, "values": {"formation_energy_eV_per_atom": -0.221, "energy_above_hull_meV_per_atom": 350, "cohesive_energy_eV_per_atom": 4.85, "band_gap_eV": 0.0, "states_at_fermi_level_per_eV_per_atom": 0.49, "unenhanced_sommerfeld_coefficient_mJ_per_K2_per_mol_of_atoms": 1.16, "density_g_per_cm3": 10.22, "volume_Å3_per_atom": 17.03, "magnetic_order": "none", "formation_energy_with_spin_orbit_eV_per_atom": -0.221, "band_gap_with_spin_orbit_eV": 0.0, "states_at_fermi_level_with_spin_orbit_per_eV_per_atom": 0.48, "dimensions_of_bonding": 3, "is_polar": false, "nearest_neighbours_Å": {"Ag–Si": 2.5, "Hf–Ag": 2.95}, "neighbours": {"Hf": "6 Ag at 2.95 Å, 6 Si at 2.95 Å and 2 Hf at 3.14 Å", "Ag": "3 Si at 2.50 Å, 6 Hf at 2.95 Å and 2 Ag at 3.14 Å", "Si": "3 Ag at 2.50 Å and 6 Hf at 2.95 Å"}, "shortest_distances_of_other_pairs_Å": {"Si–Si": 3.14}, "lowest_mixture_of_other_formulas": [{"formula": "HfSi", "space_group": "Pnma", "share_of_atoms": 0.667, "formation_energy_eV_per_atom": -0.857, "structure_is_from": "the Materials Project"}, {"formula": "Ag", "share_of_atoms": 0.333}], "energy_above_that_mixture_meV_per_atom": 350}, "notes_on_the_results": {"notes": ["DFT reaches this structure both by itself and after a learned potential has taken the relaxation's first steps. No distortion of lower symmetry was looked for, except any that an order of spins or orbitals brings, so the crystal may be unstable against one.", "The crystal's relaxation moved far from the starting structure.", "No lower state came from starting with parallel or opposed spins."]}, "run_times": {"relaxation_and_ground_state": ["The learned potential PET-MAD, first guess at the structure, which DFT may not use (3 atoms): 8 s on 4 vCPUs (AMD EPYC).", "r²SCAN single point, 10 runs: from 4 s (3 atoms, 704 k-points, light settings) to 18 s (6 atoms, 384 k-points, spin-polarised, light settings) on 4 vCPUs (AMD EPYC), summing to 95 s.", "r²SCAN relaxation, 4 runs (3 atoms): from 4 s (324 k-points, 4 steps) to 16 s (4,725 k-points, 4 steps) on 4 vCPUs (AMD EPYC), summing to 32 s.", "r²SCAN single point with band energies (3 atoms, 1,053 k-points, bands at 317 k-points): 10 s on 4 vCPUs (AMD EPYC).", "r²SCAN single point with density of states (3 atoms, 3,042 k-points): 15 s on 4 vCPUs (AMD EPYC).", "r²SCAN+SOC single point with density of states (3 atoms, 3,042 k-points): 11 s on 16 vCPUs (AMD EPYC).", "Together these used 14 vCPU-minutes."]}}